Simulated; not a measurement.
{"formula": "TaSiAs", "space_group": "P4/nmm", "property": "dilute substitutional solute", "of": {"solute": "Cu"}, "method": {"name": "r²SCAN supercell, relaxed in a fixed cell and corrected for its strain", "program": "dft", "known_error": "In pure non-magnetic metals, plain r²SCAN missed 22 measured heats of solution by 0.13 eV on average and up to 0.5, 32 changes of volume by 0.6 Å³ and up to 3.8, with transition metals' the worst, and 18 bindings with a vacancy by 0.07 eV and up to 0.2, and all three heats at saturation were 0.3 to 0.7 eV too high; no compound was checked."}, "notes": ["One atom of Cu took the place of one of Si or As or Ta in a supercell of 48 atoms that repeats every 9.9 Å, and the atoms were relaxed in the fixed cell. Each of three unlike sites was calculated.", "The values leave out spin–orbit coupling."], "values": {"replaces": "Si", "heat_of_solution_from_its_element_eV": 0.23, "chemical_potential_of_the_replaced_atom_for_that_heat_from_its_element_eV": -0.37, "heat_of_solution_at_saturation_eV": 0.27, "change_of_volume_Å3_per_solute_atom": -1.6}, "structure": {"origin_choice": 2, "cell": {"a": 3.502, "c": 7.869}, "sites": [["Ta", "2c", 0.25, 0.25, 0.2546], ["Si", "2a", 0.75, 0.25, 0], ["As", "2c", 0.25, 0.25, 0.6126]], "relaxed_in": "r²SCAN", "starting_structure": "a measured one from the Crystallography Open Database"}, "ground_state": {"method": "r²SCAN", "program": "dft", "energy_above_hull_meV_per_atom": 0, "magnetic_order": "none"}, "notes_on_the_results": {"notes": ["Its heat of solution on Si is 0.23 eV, counted from fcc Cu (space group Fm-3m). That is for the growth of the host that favours the solute most, with a chemical potential, counted from the element at 0 K, of −0.37 eV for Si, in equilibrium with solid TaAs from the Materials Project. The heat would be 1.12 eV on As and 1.95 eV on Ta, in the growth that favours each. So those differences needn't be site preferences. The Cu prefers the site of Si to that of As by 1.03 eV where the host is grown poorest in Si or Ta, and the site of Si to that of As by 0.74 eV where it is poorest in As. At saturation the heat on Si is 0.27 eV, with chemical potentials, counted from the elements at 0 K, of −0.01 eV for Cu and −0.35 eV for Si, in equilibrium with solid TaAs₂ from the Materials Project, solid Cu₄Si from our own calculations and solid Ta₅Cu₄Si₄ (structure by analogy). That heat depends on how stable solid Cu₄Si and solid Ta₅Cu₄Si₄ really are, for which only a predicted structure was used. The higher the heat at saturation, the less dissolves.", "With the Cu on Si, relaxing moves the nearest atoms: 4 Si by 0.09 Å inwards; 4 Ta by 0.06 Å outwards. The Cu stays on the site, and as nearest neighbours has 4 Si at 2.39 Å and 4 Ta at 2.72 Å. By the cell's stress and the host's bulk modulus, each atom of Cu would shrink the crystal by 1.6 Å³, or 10% of a mean atom's volume. The Cu has next to no moment.", "On As the Cu would change the volume by −3.1 Å³, and has 5 Ta at 2.76 Å and 4 As at 2.92 Å. On Ta it would change the volume by −0.1 Å³, and has 4 Si at 2.47 Å and 5 As at 2.79 to 3.11 Å.", "No site between the atoms was calculated. Each cell was relaxed again after the Cu had been pushed 0.3 Å off its place, so that no symmetry could hold it. That gained no more than 0.02 eV. A lower form may still have been missed. Zero-point motion and the entropy of vibrations are left out."]}, "run_times": {"this_property": ["Choice of a supercell: 2 s on 16 vCPUs (AMD EPYC).", "r²SCAN single point, 3 runs (6 atoms, 1,600 k-points): 12 to 14 s each on 4 vCPUs (AMD EPYC), summing to 39 s.", "r²SCAN single point, 8 runs (48 atoms): from 26 s (3×3×3 k-mesh, spin-polarised) to 4.4 min (200 k-points) on 16 vCPUs (AMD EPYC), summing to 9.9 min.", "r²SCAN relaxation in a fixed cell, 10 runs (48 atoms, 3×3×3 k-mesh): from 18 s (5 steps) to 73 s (7 steps) on 16 vCPUs (AMD EPYC), summing to 6.1 min.", "Together these used 4.3 vCPU-hours.", "Its runs, timed or not, include those on the perfect crystal, but not any shared ones behind its elements' energies and its competing phases."]}}